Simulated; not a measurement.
{"formula": "Er3Cu4Sn4", "space_group": "Immm", "property": "optical response and colour of a metal", "method": {"name": "r²SCAN", "program": "our DFT code", "known_error": "In our tests on 21 metals, its reflectance near 633 nm missed the measured one by 4 percentage points in the median, but by 19 to 28 in copper, TiN and AuAl₂, and in an earlier test by 38 in VN."}, "notes": ["The spectrum is that of independent particles, without local fields or spin–orbit coupling. The free electrons' damping isn't calculated, but taken as 0.1 eV. The transitions between bands are smeared by 0.1 eV, and their lifetimes, which would smooth peaks and dips, are left out.", "A reflectance is a flat surface's at normal incidence, and the colour is that of its mirror reflection in daylight. They and ε are means over polarisations. The film is free-standing and has that mean ε, and the sunlight is AM1.5G. The sphere is far smaller than the wavelength, and a value for a range is a mean over photon energy. The dip is the lowest clear local minimum from 390 to 750 nm, and its place is only rough.", "r²SCAN puts the filled d bands of Cu too high, so any transitions from them begin too low, in a true metal by some tenths of an eV. The 4f electrons of Er are held in the core, so every transition from or to them is missing.", "The lowest plasmon is taken as the first energy at which ε₁ rises through zero with an ε₂ under 2, or under 5 if that zero is sharp. The strongest peak of energy loss can lie far higher. Over 8 eV ε₁ often grazes zero, so the plasmon can be many eV wide, and another zero could have counted. Its energy hasn't been tested against measurement.", "The remaining notes are on the crystal's structure and ground state.", "Er is calculated as trivalent, with its 4f electrons held in the core, so their moment and levels are left out. Its PAW file is pslibrary's, regenerated with an added f projector that was set by agreement with VASP.", "r²SCAN puts grey tin, the reference for Sn, about 0.1 eV per atom too far below white tin, the metal (against the real difference in Mehl et al., arXiv:2010.07168). So a metal's formation energy can be about 0.1 eV too high for each Sn atom, as our fit to measured intermetallics also finds, with a wide scatter. That changes its energy above the hull only where elemental Sn is a competing phase.", "The ground state's values with spin–orbit coupling are our DFT code's without it, plus the changes that VASP finds in r²SCAN, since our DFT code can't add it with our PAW files that hold 4f electrons in the core."], "values": {"unscreened_plasma_energy_of_free_electrons_eV": 3.22, "least_unscreened_plasma_energy_over_polarisations_eV": 2.56, "polarisation_of_plasmon_and_onset": "along a", "lowest_plasmon_eV": 14.34, "interband_onset_eV": null, "reflectance_percent": {"450 nm": 49, "550 nm": 47, "633 nm": 48, "650 nm": 49}, "permittivity_at_633_nm": {"ε1": 5.1, "ε2": 18}, "dip_in_reflectance": {"wavelength_nm": 600, "reflectance_percent": 45}, "interband_ε2": {"0.5 eV": 33, "0.75 eV": 23, "1 eV": 18, "1.25 eV": 16, "1.5 eV": 23, "2 eV": 17, "3 eV": 18, "5 eV": 8.6}, "colour_CIELAB": {"L*": 75, "a*": -1, "b*": -2, "C*": 3}, "sunlight_absorbed_by_an_opaque_piece_percent": 49, "daylight_through_a_10_nm_film_percent": 24, "width_of_hyperbolic_range_eV": 0.0, "absorption_of_a_small_sphere_in_water_um2_per_um3": {"400 to 700 nm": 12, "700 to 1350 nm": 4.9}, "mean_interband_ε2_from_800_to_2500_nm": 21}, "structure": {"cell": {"a": 4.412, "b": 6.894, "c": 14.533}, "sites": [["Er", "2a", 0, 0, 0], ["Er", "4j", 0.5, 0, 0.3686], ["Cu", "8l", 0, 0.3119, 0.3288], ["Sn", "4h", 0, 0.2032, 0.5], ["Sn", "4i", 0, 0, 0.2162]], "relaxed_in": "r²SCAN", "starting_structure": "a calculated one from the Materials Project"}, "ground_state": {"method": "r²SCAN", "program": "our DFT code", "energy_above_hull_meV_per_atom": 18, "magnetic_order_without_4f_moments": "none"}, "notes_on_the_results": {"notes": ["The free electrons' plasma energy is 3.22 eV (3.9 along a, 3.0 along b and 2.6 along c). The plasmon is given for light polarised along a, where the crystal conducts best. That polarisation's ε₁ first rises through zero at 0.96 eV, but with an ε₂ of 20 that is too damped to count as a plasmon. The lowest zero that is sharp, or has little loss, is the plasmon at 14.34 eV.", "Up to 8 eV, the mean ε₂ of the transitions between bands has a local peak of 23 at 1.6 eV. For light polarised along a, the ε₂ of the transitions between bands is already over 1 at 0.3 eV, the lowest energy that is looked at, so no onset is given. A clear window, in which it stays under 1 just above the plasmon, is looked for only where the plasmon lies under 5 eV.", "At 633 nm, depending on the polarisation, it reflects 46% along a, 50% along b and 48% along c, a contrast of 4 points.", "The absorption of a small sphere of it in water has no strong, clear peak between 0.5 and 5 eV, but rises to 61 μm² per μm³ by 5 eV. The sphere's plasmon needs ε₁ near −3.5 and a small ε₂.", "From 2.99 eV to 3.57 eV, ε₁ is negative for one polarisation and positive for another, and that is the widest of several such stretches. But to count as hyperbolic it has to be larger in size than ε₂ in both, and no such range is 0.05 eV wide. Within that stretch it comes nearest at 3.25 eV, where ε is 2.5 + 16i along a, −3.1 + 20i along b and 0.80 + 17i along c."]}, "run_times": {"this_property": ["Our DFT code, r²SCAN single point with independent-particle optics (11 atoms, 320 k-points, 160-point k-mesh for the optics, 162 bands, k·p interpolation between the k-points): 1.8 min on 4 vCPUs (AMD EPYC)."]}}